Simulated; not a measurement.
{"formula": "SrMg2GaSi", "space_group": "I4mm", "property": "plasma frequency and Fermi velocity", "method": {"name": "r²SCAN", "program": "The DFT code and BoltzTraP2 26.3.1", "known_error": "In our tests on 28 metals, its plasma frequencies missed the measured ones by 13% in the median and were mostly too high, most of all in the magnets Fe and FeSn, at 1.7 and 2.6 times the measured."}, "notes": ["BoltzTraP2 interpolated the bands from 180 irreducible k-points. The sums over the Fermi surface are at 300 K, without spin–orbit coupling. The plasma frequency is Drude's, unscreened. All electrons are taken to have one mean free path λ, which isn't calculated. Correlations that make electrons heavier are left out."], "values": {"plasma_frequency_eV": 4.04, "rms_fermi_velocity_1e5_m_per_s": 7.48, "resistivity_times_mean_free_path_1e-16_ohm_m2": 23.5, "lowest_plasma_frequency_eV": 3.0, "highest_plasma_frequency_eV": 4.47, "resistivity_times_mean_free_path_along_best_axis_1e-16_ohm_m2": 19.6, "resistivity_times_mean_free_path_along_worst_axis_1e-16_ohm_m2": 38.9}, "structure": {"cell": {"a": 4.479, "c": 11.551}, "sites": [["Sr", "2a", 0, 0, 0], ["Mg", "4b", 0, 0.5, 0.2454], ["Ga", "2a", 0, 0, 0.3903], ["Si", "2a", 0, 0, 0.6042]], "relaxed_in": "r²SCAN", "starting_structure": "a calculated one from the Open Quantum Materials Database"}, "ground_state": {"method": "r²SCAN", "program": "dft", "energy_above_hull_meV_per_atom": 0, "magnetic_order": "none"}, "notes_on_the_results": {"notes": ["The plasma frequency is 4.47 eV in the ab plane and 3.00 along c, with a root mean square of 4.04. On their own k-mesh, these sums have 0.26 states per eV and atom at the Fermi level.", "The resistivity times λ is 19.6 × 10⁻¹⁶ Ω m² in the ab plane and 38.9 along c, with a harmonic mean of 23.5."]}, "run_times": {"this_property": ["r²SCAN single point with band energies, 3 runs (5 atoms, 400 k-points): from 15 s (bands at 87 k-points) to 24 s (bands at 320 k-points) on 4 vCPUs (AMD EPYC), summing to 57 s.", "BoltzTraP2, band interpolation and Boltzmann transport, 2 runs (5 atoms, 3 bands): 6 s (87 irreducible k-points) and 6 s (180 irreducible k-points) on 4 vCPUs (AMD EPYC).", "Together these used 4.6 vCPU-minutes."]}}